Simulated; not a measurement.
{"formula": "Pt12AlSn3", "space_group": "P4/mmm", "property": "electric field gradients and quadrupole couplings", "method": {"name": "r²SCAN", "program": "dft", "known_error": "These runs use's own PAW data, which differ from the ground state's."}, "notes": ["The gradients are for atoms at rest. Vzz is the tensor's principal value of largest size. A coupling is the size of eQVzz/h, for the isotope's tabulated quadrupole moment Q (Stone, IAEA, INDC(NDS)-0833, 2021). A site's number counts its element's sites in the structure's order.", "Spin–orbit coupling is left out, which can move the gradients at and beside Pt and Sn. In our tests it moved some heavy elements' by next to nothing, and Bi's in Bi₂Se₃ by over half."], "caution": "Some of these results are doubtful; see the notes after them.", "structure": {"cell": {"a": 3.991, "c": 15.978}, "sites": [["Pt", "1a", 0, 0, 0], ["Pt", "1b", 0, 0, 0.5], ["Pt", "2g", 0, 0, 0.2461], ["Pt", "4i", 0, 0.5, 0.1172], ["Pt", "4i", 0, 0.5, 0.3728], ["Al", "1c", 0.5, 0.5, 0], ["Sn", "1d", 0.5, 0.5, 0.5], ["Sn", "2h", 0.5, 0.5, 0.2439]], "relaxed_in": "r²SCAN", "starting_structure": "a calculated one from the Alexandria database"}, "values": {"sites": {"Pt1": {"Vzz_1e21_V_per_m2": -9.74, "asymmetry": 0.0, "Vzz_axis": "along c"}, "Pt2": {"Vzz_1e21_V_per_m2": -16.5, "asymmetry": 0.0, "Vzz_axis": "along c"}, "Pt3": {"Vzz_1e21_V_per_m2": -16.7, "asymmetry": 0.0, "Vzz_axis": "along c"}, "Pt4": {"Vzz_1e21_V_per_m2": -13.2, "asymmetry": 0.06, "Vzz_axis": "at right angles to c"}, "Pt5": {"Vzz_1e21_V_per_m2": -16.7, "asymmetry": 0.04, "Vzz_axis": "at right angles to c"}, "Al": {"Vzz_1e21_V_per_m2": -0.4, "asymmetry": 0.0, "isotope": "27Al", "quadrupole_coupling_size_MHz": 1.41, "highest_NQR_line_MHz": 0.423}, "Sn1": {"Vzz_1e21_V_per_m2": 0.88, "asymmetry": 0.0}, "Sn2": {"Vzz_1e21_V_per_m2": 1.46, "asymmetry": 0.0}}}, "ground_state": {"method": "r²SCAN", "program": "dft", "energy_above_hull_meV_per_atom": 0, "magnetic_order": "none"}, "notes_on_the_results": {"notes": ["By Löwdin's projections in the DFT code, Pt2's d orbitals hold 9.07 electrons, and dxy + dx²−y² − (dxz + dyz)/2 − dz² is +0.01, with z along the axis of Vzz; Pt3's d orbitals hold 9.07 electrons, and dxy + dx²−y² − (dxz + dyz)/2 − dz² is +0.01, with z along the axis of Vzz; Pt5's d orbitals hold 9.07 electrons, and dxy + dx²−y² − (dxz + dyz)/2 − dz² is +0.01, with z along the axis of Vzz. These counts move charge from anions to cations, so they compare only between sites with like neighbours, and to about 0.03 electron. A positive imbalance makes Vzz more positive, but uneven p orbitals, which aren't counted, often outweigh it.", "The gradient at Pt1, Pt2, Pt3, Pt4 and Pt5 is what is left of large parts that cancel.", "At Al, Sn1 and Sn2, a coarser mesh of k-points may change the gradient by up to a quarter, or by 0.04 × 10²¹ V/m² where it is small.", "We haven't compared a gradient at Pt1, Pt2, Pt3, Pt4 and Pt5 with measurement, so the known error doesn't cover it.", "The remaining notes are on the crystal's structure and ground state.", "Spin–orbit coupling takes the ground state's density of states at the Fermi level from 0.34 to 0.42 per eV per atom."]}, "run_times": {"this_property": ["r²SCAN single point with electric field gradients (16 atoms, 726 k-points): 2.8 min on 4 vCPUs (Intel Xeon).", "r²SCAN single point with electric field gradients on a coarser k-mesh as a check (16 atoms, 324 k-points): 89 s on 4 vCPUs (Intel Xeon).", "r²SCAN single point (16 atoms, 864 k-points): 21 s on 16 vCPUs (AMD EPYC).", "Together these used 23 vCPU-minutes."]}}